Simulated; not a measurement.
{"series": "A molecule breaks one of a surface atom's bonds (the etchant: HCl; the proton's relay: none; the surface: Si(100)-(2×1), with one H on each dimer atom; the site: 1; the atom's end groups: H; the atom's bonds to the solid: 3; the dopant: As; the kind of bond: one to the solid)", "what_changes": "the bond", "about": "These values are gathered from the members' own records, and the series may have further members that aren't given here. A pair of members is compared in the methods that have both. The methods disagree on it if two put it in opposite orders, each by more than any stated margin, and it's otherwise too close to tell if one is within that margin. Signs are counted likewise. A percentage is null where the mean size is within the margin. Agreement between methods doesn't show that they're right.", "quantities": [{"quantity": "the adsorption energy, in eV", "methods_and_checks": ["Plane-wave PAW DFT on slabs in VASP 6.6.1, with no zero-point terms. A learned potential proposed the structures, r²SCAN+rVV10 converged them, and any other method is a single point on those. Where 17 saddles from the same search were set against experiments, mostly for small molecules on silicon and metals, r²SCAN+rVV10's energy from the gas was off by 0.38 eV on average (70% of their mean size), and too low in 16. Against seven measured activation energies of eliminations from silanes, halodisilanes and germanes in the gas, r²SCAN+rVV10 with zero-point terms was off by 0.18 eV on average (8%), and missed our mark on the changes between like reactions (0.28 eV off, or about 100% of their mean size). On those molecules ωB97M-V (7%) and CCSD(T) (5%) met our marks. The highest step of one atom's removal didn't predict the measured activation energies of eight whole etches of Si and SiO₂, and missed our mark. Three of those, all by halogens or their atoms, had a stage for which no path to a stable product was found, and the other five were off by 0.8 eV on average (about 80%). These checks, and any counts of repeated searches, are from calculations in our DFT code, another code. The quickest 26 of 28 steps that were searched afresh in both codes had the same sort of outcome, though in one a search found only a part of the path. Their r²SCAN+rVV10 barriers and other energies differed by a mean 0.018 eV (under 2%), and by at most 0.05 eV but for two reaction energies (0.13 and 0.28 eV), whose searches probably found different products. The other 2 weren't compared. RPBE has no dispersion term, so can put a state that dispersion binds, as it does a large adsorbed molecule, far too high. The methods' agreement is therefore also counted without it."], "members": [{"member": "to *Si (a back bond)", "note": "Its own record lists a doubt.", "r²SCAN+rVV10": -0.17, "HSE06-D3(BJ)": -0.22, "rev-vdW-DF2": -0.18, "RPBE": 0.16}, {"member": "to *SiH (a dimer bond)", "note": "Its own record lists a doubt.", "r²SCAN+rVV10": -0.15, "HSE06-D3(BJ)": -0.18, "rev-vdW-DF2": -0.15, "RPBE": 0.07}], "agreement": {"margin": 0.03, "all methods but RPBE": {"on_each_member's_sign": {"agree": 2, "disagree": 0}, "on_each_pair's_order": {"agree": 0, "disagree": 0, "too_close_to_tell": 1}}, "all methods": {"on_each_member's_sign": {"agree": 0, "disagree": 2}, "on_each_pair's_order": {"agree": 0, "disagree": 1}}, "HSE06-D3(BJ) against r²SCAN+rVV10": {"on_each_member's_sign": {"agree": 2, "disagree": 0}, "on_each_pair's_order": {"agree": 0, "disagree": 0, "too_close_to_tell": 1}, "mean_difference": -0.04, "mean_absolute_difference_as_percent_of_the_mean_size": 25.0, "mean_absolute_difference_in_changes_between_members_as_percent_of_their_mean_size": null}, "rev-vdW-DF2 against r²SCAN+rVV10": {"on_each_member's_sign": {"agree": 2, "disagree": 0}, "on_each_pair's_order": {"agree": 0, "disagree": 0, "too_close_to_tell": 1}, "mean_difference": -0.005, "mean_absolute_difference_as_percent_of_the_mean_size": 3.1, "mean_absolute_difference_in_changes_between_members_as_percent_of_their_mean_size": null}, "RPBE against r²SCAN+rVV10": {"on_each_member's_sign": {"agree": 0, "disagree": 2}, "on_each_pair's_order": {"agree": 0, "disagree": 0, "too_close_to_tell": 1}, "mean_difference": 0.275, "mean_absolute_difference_as_percent_of_the_mean_size": 171.9, "mean_absolute_difference_in_changes_between_members_as_percent_of_their_mean_size": null}}}]}